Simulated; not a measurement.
{"formula": "La2PtSi3", "space_group": "P6/mmm", "property": "plasma frequency and Fermi velocity", "method": {"name": "r²SCAN", "program": "The DFT code and BoltzTraP2 26.3.1", "known_error": "In our tests on 28 metals, its plasma frequencies missed the measured ones by 13% in the median and were mostly too high, most of all in the magnets Fe and FeSn, at 1.7 and 2.6 times the measured."}, "notes": ["BoltzTraP2 interpolated the bands from 176 irreducible k-points. The sums over the Fermi surface are at 300 K, without spin–orbit coupling. The plasma frequency is Drude's, unscreened. All electrons are taken to have one mean free path λ, which isn't calculated. Correlations that make electrons heavier are left out."], "structure": {"cell": {"a": 8.281, "c": 4.447}, "sites": [["La", "1a", 0, 0, 0], ["La", "3f", 0.5, 0, 0], ["Pt", "2d", "1/3", "2/3", 0.5], ["Si", "6m", 0.166, 0.332, 0.5]], "relaxed_in": "r²SCAN", "starting_structure": "a calculated one, made by putting other elements into a structure from the Materials Project or the Crystallography Open Database and relaxing it with the learned potential PET-OMat"}, "values": {"plasma_frequency_eV": 2.98, "rms_fermi_velocity_1e5_m_per_s": 3.95, "resistivity_times_mean_free_path_1e-16_ohm_m2": 22.6, "lowest_plasma_frequency_eV": 2.91, "highest_plasma_frequency_eV": 3.12, "resistivity_times_mean_free_path_along_best_axis_1e-16_ohm_m2": 20.4, "resistivity_times_mean_free_path_along_worst_axis_1e-16_ohm_m2": 23.8}, "ground_state": {"method": "r²SCAN", "program": "dft", "energy_above_hull_meV_per_atom": 0, "magnetic_order": "none"}, "notes_on_the_results": {"notes": ["The plasma frequency is 2.91 eV in the ab plane and 3.12 along c, with a root mean square of 2.98. On their own k-mesh, these sums have 0.48 states per eV and atom at the Fermi level.", "The resistivity times λ is 23.8 × 10⁻¹⁶ Ω m² in the ab plane and 20.4 along c, with a harmonic mean of 22.6."]}, "run_times": {"this_property": ["r²SCAN single point with band energies (12 atoms, 225 k-points, bands at 42 k-points): 23 s on 4 vCPUs (AMD EPYC).", "r²SCAN single point with band energies, 4 runs (12 atoms, 225 k-points): from 9 s (bands at 80 k-points) to 21 s (bands at 320 k-points) on 16 vCPUs (AMD EPYC), summing to 60 s.", "BoltzTraP2, band interpolation and Boltzmann transport, 3 runs (12 atoms, 5 bands): from 3 s (42 irreducible k-points) to 4 s (176 irreducible k-points) on 4 vCPUs (AMD EPYC), summing to 10 s.", "Together these used 18 vCPU-minutes."]}}